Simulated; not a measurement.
{"formula": "C16H24AgKN4O12", "space_group": "I4/m", "property": "Seebeck coefficient against doping and temperature", "of": {"carriers": "electrons"}, "method": {"name": "Boltzmann equation at a constant relaxation time, on HSE06's bands with spin–orbit coupling", "program": "The DFT code and BoltzTraP2 26.3.1", "known_error": "In our only tests with gaps over 1 eV in r²SCAN, on three oxides and TiCoSb, whose gaps reach 2.2 eV, it fell short of all 14 measured coefficients, typically by a third. Our tests had bands that were fitted to HSE06's levels at fewer k-points."}, "notes": ["Each mass is that of one parabolic band with as many electrons and the same conductivity or Seebeck coefficient.", "The values without an axis are for grains of all orientations side by side.", "While one sign of carrier conducts, the coefficient depends on how the relaxation time changes with energy, and not on its length. The second set of values has scattering in proportion to the density of states, which in doped crystals missed measurements by more, nearly always falling short, and sometimes had the wrong sign.", "The highest power factor is sought among the dopings of 10¹⁷ to 10²¹ per cm³ that give the coefficient the carriers' own sign, and leave the Fermi level within 0.5 eV of the gap.", "Doping only moves the Fermi level in the static crystal's bands, which is crude at 10²¹ per cm³. Phonon drag and polarons are left out, and whether the crystal can be so doped or so heated isn't calculated.", "The remaining notes are on the crystal's structure and ground state.", "r²SCAN+rVV10 puts Cu's and Ag's filled d levels too high, so such a compound's gap is typically 0.6 to 1.1 eV too narrow, and can close."], "caution": "Some of these results are doubtful; see the notes after them.", "structure": {"cell": {"a": 11.242, "c": 8.331}, "sites": [["K", "2a", 0, 0, 0], ["Ag", "2b", 0, 0, 0.5], ["C", "16i", 0.0877, 0.2288, 0.3638], ["C", "16i", 0.1335, 0.3506, 0.4085], ["O", "8h", 0.1445, 0.3568, 0], ["O", "16i", 0.0735, 0.1898, 0.2275], ["N", "8h", 0.3337, 0.5641, 0], ["H", "16i", 0.0737, 0.4175, 0.3586], ["H", "16i", 0.1211, 0.3064, 0.0898], ["H", "16i", 0.1362, 0.7213, 0.1446]], "relaxed_in": "r²SCAN+rVV10", "starting_structure": "a measured one from the Crystallography Open Database"}, "values": {"net_doping_per_cm3": [1e+18, 1e+19, 1e+20, 1e+21], "seebeck_coefficient_microvolt_per_K": {"300 K": [-708, -510, -309, -87], "600 K": [-709, -511, -310, -88], "900 K": [-710, -511, -310, -88]}, "seebeck_coefficient_with_scattering_by_density_of_states_microvolt_per_K": {"300 K": [-704, -506, -305, -83], "600 K": [-707, -509, -308, -86], "900 K": [-708, -510, -309, -87]}, "seebeck_coefficient_by_axis_microvolt_per_K": {"a": {"300 K": [-708, -510, -309, -87], "600 K": [-709, -511, -310, -88], "900 K": [-710, -511, -311, -88]}, "c": {"300 K": [null, null, null, null], "600 K": [null, null, null, null], "900 K": [null, null, null, null]}}, "conductivity_over_relaxation_time_1e18_per_ohm_m_s": {"300 K": [4.7e-05, 0.00047, 0.0046, 0.034], "600 K": [2.3e-05, 0.00023, 0.0023, 0.017], "900 K": [1.6e-05, 0.00016, 0.0015, 0.011]}, "conductivity_over_relaxation_time_by_axis_1e18_per_ohm_m_s": {"a": {"300 K": [6.7e-05, 0.00067, 0.0066, 0.049], "600 K": [3.3e-05, 0.00033, 0.0033, 0.024], "900 K": [2.2e-05, 0.00022, 0.0022, 0.016]}, "c": {"300 K": [null, null, null, null], "600 K": [null, null, null, null], "900 K": [null, null, null, null]}}, "fermi_level_above_the_conduction_band_bottom_eV": {"300 K": [-0.2, -0.15, -0.09, -0.02], "600 K": [-0.42, -0.3, -0.18, -0.04], "900 K": [-0.63, -0.45, -0.27, -0.07]}, "conductivity_mass_in_electron_masses": {"300 K": [600, 600, 610, 820], "600 K": [1200, 1200, 1200, 1600], "900 K": [1800, 1800, 1900, 2500]}, "seebeck_mass_in_electron_masses": {"300 K": [5.3, 5.3, 5.1, 3.0], "600 K": [2.7, 2.7, 2.6, 1.5], "900 K": [1.8, 1.8, 1.7, 1.0]}, "highest_power_factor_over_relaxation_time_1e10_W_per_m_K2_s": {"300 K": 0.057, "600 K": 0.029, "900 K": 0.019}, "doping_at_that_power_factor_per_cm3": {"300 K": 3e+20, "600 K": 3e+20, "900 K": 3e+20}, "seebeck_coefficient_at_that_power_factor_microvolt_per_K": {"300 K": -201, "600 K": -206, "900 K": -206}, "gap_of_these_bands_eV": 3.41}, "ground_state": {"method": "r²SCAN+rVV10", "program": "dft", "energy_above_hull_meV_per_atom": 162, "magnetic_order": "none"}, "notes_on_the_results": {"notes": ["The electrons are so heavy that they may hop rather than move in bands, which the calculation assumes.", "HSE06's levels were calculated at every k-point. A rough fit to them, from r²SCAN's bands, served only to choose the first of those k-points.", "The bands have a gap of 3.41 eV, against a gap of 2.22 eV in r²SCAN with spin–orbit coupling.", "Within 0.3 eV of their bottom, the conduction bands have minima at the zone-boundary point k = (1, 0, 0) (one valley). Here k is in the reciprocal axes of the conventional cell. Valleys with a barrier of under 15 meV between them count as one. Where two bands cross, the interpolation can make the crossing look like a valley.", "The sums count the calculated bands' states within 1.2 eV of the band edges, with BoltzTraP2's limit on the Fermi function's argument (fd._FD_XMAX) set to 60. For the second set, our script finds the mean squared velocity at each energy in bins of 0.005 meV, on up to eight randomly shifted k-meshes.", "BoltzTraP2 interpolated the bands from 18 k-points that symmetry leaves distinct, and misses further points near the edges by about 1 meV. As a check, the sums were repeated with those further points in the interpolation, with other random shifts. That changes the given tables of Seebeck coefficients and conductivities by 6% or less, with a coefficient's size taken as at least 86 μV/K and at most 500. Any that it changes by over 10%, or doesn't give, is null, as is an axis's coefficient wherever its conductivity is. So is any mass or power factor that rests on one, or itself changes by over 10%, or whose best doping isn't settled.", "The remaining notes are on the crystal's structure and ground state.", "Its volume ends 6% smaller than in the measured structure from which it began. The calculation leaves out thermal and zero-point expansion."]}, "run_times": {"this_property": ["r²SCAN single point, 2 runs (58 atoms): 7 s (3×3×3 k-mesh) and 15 s (96 k-points) on 16 vCPUs (AMD EPYC).", "r²SCAN single point with band energies, 2 runs (58 atoms, 3×3×3 k-mesh): 8 s (bands at 3 k-points) and 10 s (bands at 27 k-points) on 16 vCPUs (AMD EPYC).", "r²SCAN+SOC single point with band energies, 4 runs (58 atoms, 3×3×3 k-mesh): from 27 s (bands at 4 k-points) to 42 s (bands at 28 k-points) on 16 vCPUs (Intel Xeon), summing to 2.1 min.", "Gaussian-process model of a hybrid's correction to the bands, 3 runs: 1 to 2 s each on 4 vCPUs (AMD EPYC), summing to 4 s.", "HSE06+SOC single point with band energies, 2 runs (58 atoms, 2×2×2 k-mesh, light settings): 1.9 min (bands at 7 k-points) and 2.9 min (bands at 8 k-points) on 32 vCPUs (Intel Xeon).", "HSE06+SOC single point with band energies (58 atoms, 2×2×2 k-mesh, bands at 46 k-points, light settings): 7.6 min on 32 vCPUs (Intel Xeon).", "BoltzTraP2, band interpolation and Boltzmann transport, 2 runs (58 atoms, 17 bands): 9 s (18 irreducible k-points) and 9 s (46 irreducible k-points) on 4 vCPUs (AMD EPYC).", "BoltzTraP2, band interpolation and search for valleys (58 atoms, 17 bands, 18 irreducible k-points): 2 s on 4 vCPUs (AMD EPYC).", "Together these used 7.4 vCPU-hours."]}}